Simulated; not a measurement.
{"formula": "Bi2ClF5", "space_group": "Immm", "property": "relaxed structure and formation energy", "method": {"name": "r²SCAN", "program": "dft", "known_error": "On oxides and halides in our tests, it missed measured formation enthalpies by 0.07 eV per atom and volumes by 1% on average. Its competing phases and elements may have used any of our builds. Put on one zero, their energies agreed within 0.13 meV per atom in nine of ten, but about one magnetic run in fifty ended in another state."}, "notes": ["A learned potential took the relaxation's first steps, and DFT finished it. No distortion of lower symmetry was looked for, except any that an order of spins or orbitals brings, so the crystal may be unstable against one.", "The values with spin–orbit coupling rest on a further run, with no atom moved. All the others leave it out. In our tests on four compounds of Pb, formation energies lay 0.12 eV per atom below measured enthalpies on average without the coupling, and 0.03 below with it.", "The hull is built from a list of measured and predicted phases of these elements, in the same method. Most of those were relaxed by a learned potential and then loosely by DFT, which in a few left the potential's cell as it was.", "Without spin–orbit coupling, which lowers free atoms of Tl, Pb, Bi and Po, the cohesive energy is too high.", "A label such as F1 counts that element's sites, in the structure's order.", "The formation energy is relative to rhombohedral Bi, Cl₂ molecules and F₂ molecules.", "Our list of phases has no other structure of this formula, so none was compared.", "Without spin–orbit coupling, the gap in r²SCAN of a compound of Pb, Bi or Po can be far wider than the real one, as it is in PbTe and Bi₂Te₃.", "With spin–orbit coupling a gap in r²SCAN is usually too narrow, so it needn't be nearer the real one than the gap without."], "structure": {"cell": {"a": 3.867, "b": 7.215, "c": 9.126}, "sites": [["Bi", "4i", 0, 0, 0.2605], ["Cl", "2b", 0, 0.5, 0.5], ["F", "2c", 0.5, 0.5, 0], ["F", "8l", 0, 0.3224, 0.1789]], "relaxed_in": "r²SCAN", "before_relaxation": {"source": "a calculated one from the Alexandria database", "space_group": "Immm", "cell": {"a": 3.901, "b": 7.289, "c": 9.214}, "sites": [["Bi", "4i", 0, 0, 0.2596], ["Cl", "2b", 0, 0.5, 0.5], ["F", "2c", 0.5, 0.5, 0], ["F", "8l", 0, 0.3221, 0.1806]]}}, "values": {"formation_energy_eV_per_atom": -2.351, "energy_above_hull_meV_per_atom": 17, "cohesive_energy_eV_per_atom": 3.63, "band_gap_eV": 4.37, "gap_is_direct": false, "least_direct_gap_eV": 4.61, "density_g_per_cm3": 7.15, "volume_Å3_per_atom": 15.91, "magnetic_order": "none", "formation_energy_with_spin_orbit_eV_per_atom": -2.199, "band_gap_with_spin_orbit_eV": 3.46, "least_direct_gap_with_spin_orbit_eV": 3.46, "dimensions_of_bonding": 3, "is_polar": false, "nearest_neighbours_Å": {"Bi–F": 2.19, "Bi–Cl": 3.06}, "neighbours": {"Bi": "7 F (1 at 2.19, 4 at 2.38 and 2 at 2.44 Å) and 2 Cl at 3.06 Å", "Cl": "4 Bi at 3.06 Å", "F1": "2 Bi at 2.19 Å (180° apart)", "F2": "3 Bi (2 at 2.38 and 1 at 2.44 Å)"}, "shortest_distances_of_other_pairs_Å": {"Bi–Bi": 3.87}, "lowest_mixture_of_other_formulas": [{"formula": "BiF3", "space_group": "Pnma", "share_of_atoms": 0.833, "formation_energy_eV_per_atom": -2.612, "structure_is_from": "the Materials Project"}, {"formula": "BiCl3", "space_group": "Cmc2_1", "share_of_atoms": 0.167, "formation_energy_eV_per_atom": -1.15, "structure_is_from": "our own calculations"}], "energy_above_that_mixture_meV_per_atom": 17}, "notes_on_the_results": {"notes": ["Through its 2 Cl and 7 F, Bi shares faces with 2 Bi, edges with 5 Bi, and corners with 3 Bi.", "The relaxed crystal is itself among the listed phases, one from Alexandria.", "No moments survive from a start with parallel spins.", "The band gap is indirect, from Γ to the zone-boundary point k = (0, 0, 1). The least direct gap lies at Γ. Here k is in the reciprocal axes of the conventional cell."]}, "run_times": {"relaxation_and_ground_state": ["The learned potential PET-MAD, first guess at the structure, which DFT may not use (8 atoms): 11 s on 4 vCPUs (AMD EPYC).", "r²SCAN single point, 2 runs (8 atoms): 4 s (45 k-points) and 9 s (80 k-points, spin-polarised) on 4 vCPUs.", "r²SCAN relaxation (8 atoms, 80 k-points, 6 steps): 8 s on 4 vCPUs (AMD EPYC).", "r²SCAN relaxation (8 atoms, 288 k-points, 2 steps): 5 s on 16 vCPUs (AMD EPYC).", "r²SCAN single point with band energies, 5 runs (8 atoms, 80 k-points): from 6 s (bands at 17 k-points) to 10 s (bands at 101 k-points) on 4 vCPUs, summing to 36 s.", "r²SCAN+SOC single point with band energies (8 atoms, 45 k-points, bands at 10 k-points): 10 s on 4 vCPUs (AMD EPYC).", "r²SCAN+SOC single point with band energies (8 atoms, 45 k-points, with a search for the band edges over many further k-points): 9 s on 16 vCPUs (AMD EPYC).", "Together these used 8.9 vCPU-minutes."]}}